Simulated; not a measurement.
{"formula": "SiO2", "space_group": "Imma", "property": "refractive index and optical absorption", "method": {"name": "r²SCAN by independent particles, moved to HSE06's gap, without excitons, local fields, phonons or spin–orbit coupling", "program": "dft", "known_error": "In our tests on 54 crystals with direct gaps over 1.2 eV, it missed the refractive index measured below the gap by 3% on average, while Abbe numbers were about a quarter too high, and absorption near the edge was often only half the measured."}, "notes": ["The onsets share the error of HSE06's gap. In our tests on 19 crystals other than halides to which it gave over 6 eV, HSE06 missed the measured gap, mostly an edge of absorption, by 0.65 eV on average, and was usually too narrow.", "The remaining notes are on the crystal's structure and ground state.", "The gap in r²SCAN is typically 20 to 30% too narrow, by our tests."], "caution": "The crystal's structure or ground state is in some doubt; see the notes after the results.", "values": {"refractive_index_at_long_wavelengths": 1.35, "electronic_permittivity": 1.83, "refractive_index_at_589_nm": 1.36, "birefringence_at_long_wavelengths": 0.001, "birefringence_at_589_nm": 0.001, "abbe_number": 87, "onset_of_direct_absorption_at_1_per_μm_eV": 9.04, "onset_above_band_gap_eV": 1.77, "onset_of_direct_absorption_at_10_per_μm_eV": 9.47, "direct_absorption_at_589_nm_per_μm": 0, "efficiency_of_an_ideal_solar_cell_0.5_μm_thick_by_direct_absorption_percent": 0.0}, "measured": ["Measured on SiO2 (α-quartz, P3121): electronic permittivity 2.4.", "Measured on SiO2 (amorphous): electronic permittivity 2.098 (extrapolated from visible refractive index, refractive index dispersion).", "Measured on SiO2 (amorphous): electronic permittivity 2.13.", "Measured on SiO2 (quartz, P3121): refractive index 1.552 (single crystal, at 515 nm).", "Measured on SiO2 (amorphous, fused quartz): refractive index 1.46 (visible).", "Measured on SiO2 (quartz, P3121): refractive index 1.553 (at 589.3 nm, 293 K).", "Measured on SiO2 (quartz (amethyst), P3121): size of the birefringence 0.009 (single crystal).", "Measured on SiO2 (phase not stated): size of the birefringence 0.009."], "structure": {"cell": {"a": 5.249, "b": 13.999, "c": 25.947}, "sites": [["Si", "4e", 0, 0.25, 0.0257], ["Si", "4e", 0, 0.25, 0.5446], ["Si", "8h", 0, 0.0398, 0.0588], ["Si", "8h", 0, 0.0537, 0.6062], ["Si", "8h", 0, 0.1399, 0.716], ["O", "4a", 0, 0, 0], ["O", "4e", 0, 0.25, 0.6963], ["O", "8g", 0.25, 0.6198, 0.25], ["O", "8h", 0, 0.0678, 0.6677], ["O", "8h", 0, 0.155, 0.0605], ["O", "8h", 0, 0.1573, 0.5803], ["O", "8i", 0.2497, 0.25, 0.9903], ["O", "16j", 0.25, 0.0037, 0.0886]], "relaxed_in": "r²SCAN", "starting_structure": "a calculated one from the Materials Project"}, "ground_state": {"method": "r²SCAN", "program": "dft", "energy_above_hull_meV_per_atom": 25, "magnetic_order": "none"}, "notes_on_the_results": {"notes": ["Every transition is moved up by 1.08 eV, which makes the least direct gap 7.27 eV, as in HSE06. That is also its band gap.", "The transition across r²SCAN's least direct gap, at Γ, is forbidden or nearly so: its Kane energy 2|p|²/m is under 0.01 eV. The first transition at that point whose mean Kane energy is 1 eV or more lies 2.04 eV higher.", "Direct absorption that is under 1 per μm, but can still matter in a thick piece, begins at the least direct gap of 7.27 eV.", "Some polarisation reaches 1 per μm at 9.01 eV, and at 9.15 eV all of them do, a spread of 0.14 eV. By axis, it is first reached at 9.15 eV along a, 9.10 eV along b and 9.01 eV along c.", "Up to 14 eV, the mean ε₂, smoothed by 0.1 eV, has a peak of 1.9 at 11.7 eV.", "The remaining notes are on the crystal's structure and ground state.", "The crystal lies 25 meV per atom above another structure of this formula, a measured one (COD 9005017) in space group P3_221."]}, "run_times": {"this_property": ["HSE06 single point with band energies (48 atoms, 15 k-points, bands at 5 k-points): 39 s on 32 vCPUs (AMD EPYC).", "r²SCAN single point with independent-particle optics (48 atoms, 24 k-points, 12-point k-mesh for the optics, 325 bands, k·p interpolation between the k-points): 63 s on 16 vCPUs (AMD EPYC).", "r²SCAN single point with independent-particle optics (48 atoms, 24 k-points, 1 k-point for the optics, 119 empty bands): 25 s on 16 vCPUs (AMD EPYC).", "Together these used 44 vCPU-minutes."]}}